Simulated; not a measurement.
{"series": "the reactions of one O vacancy (at O180, a vacancy of O) in a stack of amorphous SiO₂ on amorphous InGaZnO₄, by the reagent", "what_changes": "the reagent", "about": "These values are gathered from the members' own records, and the series may have further members that aren't given here. A pair of members is compared in the methods that have both. The methods disagree on it if two put it in opposite orders, each by more than any stated margin, and it's otherwise too close to tell if one is within that margin. Signs are counted likewise. A percentage is null where the mean size is within the margin. Agreement between methods doesn't show that they're right.", "quantities": [{"quantity": "the barrier from the start, in eV", "methods_and_checks": [{"for": ["H that leaves", "a proton that strips its H"], "about": "Plane-wave PAW DFT, with waves that fade out about a cutoff of 510 eV and end at 561, the one k-point (¼, ¼, ¼) and 0.01 eV of Gaussian smearing. A learned potential proposed each route, and r²SCAN and HSE06 each relaxed its ends and its elastic band, unless a member's note says otherwise. The other hybrids are single points on HSE06's path, and the other functionals on r²SCAN's. Each member has its own lowest route, so the partner atoms can differ, as well as what the series changes. A route has a start and an end. Each is this route's own local minimum, with the reactants or the products side by side, and their lowest form can lie well under it. Against 10 measured activation energies of H₂'s reaction with dangling bonds and of the H's loss, with zero-point terms, HSE06 was 0.35 eV off on average (16% of their size). That missed our marks, but beat predicting no change between like cases. The others' mean misses were: HISS 0.36 eV (17%), r²SCAN 0.39 eV (18%). At the Si and Ge of a channel, its barriers counted from H₂ in the gas were on average 0.33 eV too low (21%), and its energies to free an H atom 0.48 eV too high (18%). Some of the measured barriers count from H₂ dissolved in the oxide, which could move that first error by 0.1 eV (6%) either way. Those are all in Si, SiGe, SiC or SiO₂, and no other material's, passivant's or step's energy was checked."}, {"for": ["H₂"], "about": "Plane-wave PAW DFT, with waves that fade out about a cutoff of 510 eV and end at 561, the one k-point (¼, ¼, ¼) and 0.01 eV of Gaussian smearing. A learned potential proposed each route, and r²SCAN and HSE06 each relaxed its ends and its elastic band, unless a member's note says otherwise. The other hybrids are single points on HSE06's path, and the other functionals on r²SCAN's. Each member has its own lowest route, so the partner atoms can differ, as well as what the series changes. A route has a start and an end. Each is this route's own local minimum, with the reactants or the products side by side, and their lowest form can lie well under it. A site alone was relaxed once from the clean stack's structure, with no search for lower forms. Against 10 measured activation energies of H₂'s reaction with dangling bonds and of the H's loss, with zero-point terms, HSE06 was 0.35 eV off on average (16% of their size). That missed our marks, but beat predicting no change between like cases. The others' mean misses were: HISS 0.36 eV (17%), r²SCAN 0.39 eV (18%). At the Si and Ge of a channel, its barriers counted from H₂ in the gas were on average 0.33 eV too low (21%), and its energies to free an H atom 0.48 eV too high (18%). Some of the measured barriers count from H₂ dissolved in the oxide, which could move that first error by 0.1 eV (6%) either way. Those are all in Si, SiGe, SiC or SiO₂, and no other material's, passivant's or step's energy was checked."}], "members": [{"member": "H that leaves", "note": "The step is H in the O vacancy → the vacancy + H on a nearby anion, in a cell of charge +1. In HSE06 an atom over 5 Å away moves by over 0.4 Å between the ends, so the energies may include a change in the stack itself. The two paths differ in whether In27–O225, In23–O204, Zn45–O140 and Zn59–O90 change, so some of the functionals' spread may come from that.", "HSE06": 1.81, "HISS": 2.14, "r²SCAN": 1.76}, {"member": "H₂", "note": "The step is the O vacancy + H₂ → 2 H on its cations. The two paths differ in whether In34–O103 changes, so some of the functionals' spread may come from that.", "HSE06": 1.36, "HISS": 1.39, "r²SCAN": 1.35, "r²SCAN+rVV10": 1.36, "RPBE": 1.23}, {"member": "a proton that strips its H", "note": "The step is H in the O vacancy + H on a nearby anion → the vacancy + H₂, in a cell of charge +2. In HSE06 the end reacted as it relaxed, so it was relaxed again with Si170–H246, In39–H246 and In34–H246 held apart, at about a learned potential's distance. It is no minimum, and energies that count from it depend on that distance. In HSE06 and r²SCAN the program warned that the band's barrier is doubtful. In HSE06 and r²SCAN no point of the path is higher than its end, which stands for the top. The two paths differ in whether Zn51–O201 changes, so some of the functionals' spread may come from that.", "HSE06": 2.0, "HISS": 2.1, "r²SCAN": 1.86}], "agreement": {"margin": 0.05, "all methods": {"on_each_member's_sign": {"agree": 3, "disagree": 0}, "on_each_pair's_order": {"agree": 2, "disagree": 0, "too_close_to_tell": 1}}, "HISS against HSE06": {"on_each_member's_sign": {"agree": 3, "disagree": 0}, "on_each_pair's_order": {"agree": 2, "disagree": 0, "too_close_to_tell": 1}, "mean_difference": 0.153, "mean_absolute_difference_as_percent_of_the_mean_size": 8.9, "mean_absolute_difference_in_changes_between_members_as_percent_of_their_mean_size": 46.9}, "r²SCAN against HSE06": {"on_each_member's_sign": {"agree": 3, "disagree": 0}, "on_each_pair's_order": {"agree": 3, "disagree": 0}, "mean_difference": -0.0667, "mean_absolute_difference_as_percent_of_the_mean_size": 3.9, "mean_absolute_difference_in_changes_between_members_as_percent_of_their_mean_size": 20.3}}}, {"quantity": "the reverse barrier, in eV", "methods_and_checks": [{"for": ["H that leaves", "a proton that strips its H"], "about": "Plane-wave PAW DFT, with waves that fade out about a cutoff of 510 eV and end at 561, the one k-point (¼, ¼, ¼) and 0.01 eV of Gaussian smearing. A learned potential proposed each route, and r²SCAN and HSE06 each relaxed its ends and its elastic band, unless a member's note says otherwise. The other hybrids are single points on HSE06's path, and the other functionals on r²SCAN's. Each member has its own lowest route, so the partner atoms can differ, as well as what the series changes. A route has a start and an end. Each is this route's own local minimum, with the reactants or the products side by side, and their lowest form can lie well under it. Against 10 measured activation energies of H₂'s reaction with dangling bonds and of the H's loss, with zero-point terms, HSE06 was 0.35 eV off on average (16% of their size). That missed our marks, but beat predicting no change between like cases. The others' mean misses were: HISS 0.36 eV (17%), r²SCAN 0.39 eV (18%). At the Si and Ge of a channel, its barriers counted from H₂ in the gas were on average 0.33 eV too low (21%), and its energies to free an H atom 0.48 eV too high (18%). Some of the measured barriers count from H₂ dissolved in the oxide, which could move that first error by 0.1 eV (6%) either way. Those are all in Si, SiGe, SiC or SiO₂, and no other material's, passivant's or step's energy was checked."}, {"for": ["H₂"], "about": "Plane-wave PAW DFT, with waves that fade out about a cutoff of 510 eV and end at 561, the one k-point (¼, ¼, ¼) and 0.01 eV of Gaussian smearing. A learned potential proposed each route, and r²SCAN and HSE06 each relaxed its ends and its elastic band, unless a member's note says otherwise. The other hybrids are single points on HSE06's path, and the other functionals on r²SCAN's. Each member has its own lowest route, so the partner atoms can differ, as well as what the series changes. A route has a start and an end. Each is this route's own local minimum, with the reactants or the products side by side, and their lowest form can lie well under it. A site alone was relaxed once from the clean stack's structure, with no search for lower forms. Against 10 measured activation energies of H₂'s reaction with dangling bonds and of the H's loss, with zero-point terms, HSE06 was 0.35 eV off on average (16% of their size). That missed our marks, but beat predicting no change between like cases. The others' mean misses were: HISS 0.36 eV (17%), r²SCAN 0.39 eV (18%). At the Si and Ge of a channel, its barriers counted from H₂ in the gas were on average 0.33 eV too low (21%), and its energies to free an H atom 0.48 eV too high (18%). Some of the measured barriers count from H₂ dissolved in the oxide, which could move that first error by 0.1 eV (6%) either way. Those are all in Si, SiGe, SiC or SiO₂, and no other material's, passivant's or step's energy was checked."}], "members": [{"member": "H that leaves", "note": "The step is H in the O vacancy → the vacancy + H on a nearby anion, in a cell of charge +1. In HSE06 an atom over 5 Å away moves by over 0.4 Å between the ends, so the energies may include a change in the stack itself. The two paths differ in whether In27–O225, In23–O204, Zn45–O140 and Zn59–O90 change, so some of the functionals' spread may come from that.", "HSE06": 1.34, "HISS": 1.38, "r²SCAN": 1.38}, {"member": "H₂", "note": "The step is the O vacancy + H₂ → 2 H on its cations. The two paths differ in whether In34–O103 changes, so some of the functionals' spread may come from that.", "HSE06": 2.23, "HISS": 2.42, "r²SCAN": 2.25, "r²SCAN+rVV10": 2.25, "RPBE": 1.96}, {"member": "a proton that strips its H", "note": "The step is H in the O vacancy + H on a nearby anion → the vacancy + H₂, in a cell of charge +2. In HSE06 the end reacted as it relaxed, so it was relaxed again with Si170–H246, In39–H246 and In34–H246 held apart, at about a learned potential's distance. It is no minimum, and energies that count from it depend on that distance. In HSE06 and r²SCAN the program warned that the band's barrier is doubtful. In HSE06 and r²SCAN no point of the path is higher than its end, which stands for the top. The two paths differ in whether Zn51–O201 changes, so some of the functionals' spread may come from that.", "HSE06": 0.0, "HISS": 0.0, "r²SCAN": 0.0}], "agreement": {"margin": 0.05, "all methods": {"on_each_member's_sign": {"agree": 2, "disagree": 0, "too_close_to_tell": 1}, "on_each_pair's_order": {"agree": 3, "disagree": 0}}, "HISS against HSE06": {"on_each_member's_sign": {"agree": 2, "disagree": 0, "too_close_to_tell": 1}, "on_each_pair's_order": {"agree": 3, "disagree": 0}, "mean_difference": 0.0767, "mean_absolute_difference_as_percent_of_the_mean_size": 6.4, "mean_absolute_difference_in_changes_between_members_as_percent_of_their_mean_size": 8.5}, "r²SCAN against HSE06": {"on_each_member's_sign": {"agree": 2, "disagree": 0, "too_close_to_tell": 1}, "on_each_pair's_order": {"agree": 3, "disagree": 0}, "mean_difference": 0.02, "mean_absolute_difference_as_percent_of_the_mean_size": 1.7, "mean_absolute_difference_in_changes_between_members_as_percent_of_their_mean_size": 1.8}}}, {"quantity": "the reaction energy, in eV", "methods_and_checks": [{"for": ["H that leaves", "a proton that strips its H"], "about": "Plane-wave PAW DFT, with waves that fade out about a cutoff of 510 eV and end at 561, the one k-point (¼, ¼, ¼) and 0.01 eV of Gaussian smearing. A learned potential proposed each route, and r²SCAN and HSE06 each relaxed its ends and its elastic band, unless a member's note says otherwise. The other hybrids are single points on HSE06's path, and the other functionals on r²SCAN's. Each member has its own lowest route, so the partner atoms can differ, as well as what the series changes. A route has a start and an end. Each is this route's own local minimum, with the reactants or the products side by side, and their lowest form can lie well under it. Against 10 measured activation energies of H₂'s reaction with dangling bonds and of the H's loss, with zero-point terms, HSE06 was 0.35 eV off on average (16% of their size). That missed our marks, but beat predicting no change between like cases. The others' mean misses were: HISS 0.36 eV (17%), r²SCAN 0.39 eV (18%). At the Si and Ge of a channel, its barriers counted from H₂ in the gas were on average 0.33 eV too low (21%), and its energies to free an H atom 0.48 eV too high (18%). Some of the measured barriers count from H₂ dissolved in the oxide, which could move that first error by 0.1 eV (6%) either way. Those are all in Si, SiGe, SiC or SiO₂, and no other material's, passivant's or step's energy was checked."}, {"for": ["H₂"], "about": "Plane-wave PAW DFT, with waves that fade out about a cutoff of 510 eV and end at 561, the one k-point (¼, ¼, ¼) and 0.01 eV of Gaussian smearing. A learned potential proposed each route, and r²SCAN and HSE06 each relaxed its ends and its elastic band, unless a member's note says otherwise. The other hybrids are single points on HSE06's path, and the other functionals on r²SCAN's. Each member has its own lowest route, so the partner atoms can differ, as well as what the series changes. A route has a start and an end. Each is this route's own local minimum, with the reactants or the products side by side, and their lowest form can lie well under it. A site alone was relaxed once from the clean stack's structure, with no search for lower forms. Against 10 measured activation energies of H₂'s reaction with dangling bonds and of the H's loss, with zero-point terms, HSE06 was 0.35 eV off on average (16% of their size). That missed our marks, but beat predicting no change between like cases. The others' mean misses were: HISS 0.36 eV (17%), r²SCAN 0.39 eV (18%). At the Si and Ge of a channel, its barriers counted from H₂ in the gas were on average 0.33 eV too low (21%), and its energies to free an H atom 0.48 eV too high (18%). Some of the measured barriers count from H₂ dissolved in the oxide, which could move that first error by 0.1 eV (6%) either way. Those are all in Si, SiGe, SiC or SiO₂, and no other material's, passivant's or step's energy was checked."}], "members": [{"member": "H that leaves", "note": "The step is H in the O vacancy → the vacancy + H on a nearby anion, in a cell of charge +1. In HSE06 an atom over 5 Å away moves by over 0.4 Å between the ends, so the energies may include a change in the stack itself. The two paths differ in whether In27–O225, In23–O204, Zn45–O140 and Zn59–O90 change, so some of the functionals' spread may come from that.", "HSE06": 0.48, "HISS": 0.76, "r²SCAN": 0.38}, {"member": "H₂", "note": "The step is the O vacancy + H₂ → 2 H on its cations. The two paths differ in whether In34–O103 changes, so some of the functionals' spread may come from that.", "HSE06": -0.87, "HISS": -1.03, "r²SCAN": -0.9, "r²SCAN+rVV10": -0.89, "RPBE": -0.73}, {"member": "a proton that strips its H", "note": "The step is H in the O vacancy + H on a nearby anion → the vacancy + H₂, in a cell of charge +2. In HSE06 the end reacted as it relaxed, so it was relaxed again with Si170–H246, In39–H246 and In34–H246 held apart, at about a learned potential's distance. It is no minimum, and energies that count from it depend on that distance. In HSE06 and r²SCAN the program warned that the band's barrier is doubtful. In HSE06 and r²SCAN no point of the path is higher than its end, which stands for the top. The two paths differ in whether Zn51–O201 changes, so some of the functionals' spread may come from that.", "HSE06": 2.0, "HISS": 2.1, "r²SCAN": 1.86}], "agreement": {"margin": 0.05, "all methods": {"on_each_member's_sign": {"agree": 3, "disagree": 0}, "on_each_pair's_order": {"agree": 3, "disagree": 0}}, "HISS against HSE06": {"on_each_member's_sign": {"agree": 3, "disagree": 0}, "on_each_pair's_order": {"agree": 3, "disagree": 0}, "mean_difference": 0.0733, "mean_absolute_difference_as_percent_of_the_mean_size": 16.1, "mean_absolute_difference_in_changes_between_members_as_percent_of_their_mean_size": 15.3}, "r²SCAN against HSE06": {"on_each_member's_sign": {"agree": 3, "disagree": 0}, "on_each_pair's_order": {"agree": 3, "disagree": 0}, "mean_difference": -0.09, "mean_absolute_difference_as_percent_of_the_mean_size": 8.1, "mean_absolute_difference_in_changes_between_members_as_percent_of_their_mean_size": 3.8}}}]}